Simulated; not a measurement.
{"formula": "La4As2PSe", "space_group": "P2/m", "property": "optical response and colour of a metal", "method": {"name": "r²SCAN+rVV10", "program": "dft", "known_error": "In our tests on 21 metals, its reflectance near 633 nm missed the measured one by 4 percentage points in the median, but by 19 to 28 in copper, TiN and AuAl₂, and in an earlier test by 38 in VN."}, "notes": ["The spectrum is that of independent particles, without local fields or spin–orbit coupling. The free electrons' damping isn't calculated, but taken as 0.1 eV. The transitions between bands are smeared by 0.1 eV, and their lifetimes, which would smooth peaks and dips, are left out.", "A reflectance is a flat surface's at normal incidence, and the colour is that of its mirror reflection in daylight. They and ε are means over polarisations. The film is free-standing and has that mean ε, and the sunlight is AM1.5G. The sphere is far smaller than the wavelength, and a value for a range is a mean over photon energy.", "r²SCAN+rVV10 misplaces the f levels of La, so the transitions from or to them are unreliable.", "The lowest plasmon is taken as the first energy at which ε₁ rises through zero with an ε₂ under 2, or under 5 if that zero is sharp. The strongest peak of energy loss can lie far higher."], "values": {"unscreened_plasma_energy_of_free_electrons_eV": 3.33, "polarisation_of_plasmon_and_onset": "none, as they are those of the mean ε", "lowest_plasmon_eV": 1.05, "interband_onset_eV": null, "width_of_clear_window_above_plasmon_eV": 0.38, "reflectance_percent": {"450 nm": 30, "550 nm": 30, "633 nm": 30, "650 nm": 30}, "permittivity_at_633_nm": {"ε1": 9.4, "ε2": 5.6}, "interband_ε2": {"0.5 eV": 1.5, "0.75 eV": 0.35, "1 eV": 0.19, "1.25 eV": 0.35, "1.5 eV": 1.4, "2 eV": 5.8, "3 eV": 6.8, "5 eV": 7.7}, "colour_CIELAB": {"L*": 62, "a*": 0, "b*": 1, "C*": 1}, "sunlight_absorbed_by_an_opaque_piece_percent": 67, "daylight_through_a_10_nm_film_percent": 50, "width_of_hyperbolic_range_eV": 0.0, "absorption_of_a_small_sphere_in_water_um2_per_um3": {"400 to 700 nm": 9.7, "700 to 1350 nm": 7.4}, "mean_interband_ε2_from_800_to_2500_nm": 0.55}, "structure": {"cell": {"a": 7.482, "b": 4.326, "c": 7.5, "beta": 109.44}, "sites": [["La", "2m", 0.2516, 0, 0.7561], ["La", "2n", 0.2467, 0.5, 0.2425], ["As", "1a", 0, 0, 0], ["As", "1f", 0, 0.5, 0.5], ["P", "1e", 0.5, 0.5, 0], ["Se", "1g", 0.5, 0, 0.5]], "relaxed_in": "r²SCAN+rVV10", "starting_structure": "a calculated one from the Alexandria database"}, "ground_state": {"method": "r²SCAN+rVV10", "program": "dft", "energy_above_hull_meV_per_atom": 6, "magnetic_order": "none"}, "notes_on_the_results": {"notes": ["With the transitions between bands, the lowest plasmon lies at 1.05 eV, where the mean ε₁ rises through zero and ε₂, with the free electrons' part, is 1.1.", "Up to 8 eV, the mean ε₂ of the transitions between bands has local peaks of 10 at 4.2 eV and 9.1 at 6.3 eV. It is already over 1 at 0.3 eV, the lowest energy that is looked at, so no onset is given. But it falls under 1 higher up. Counting only energies below 5 eV, it stays there longest from 0.55 eV, and that stretch ends at 1.43 eV. It stays under 1 from the plasmon up to 1.43 eV, which is a clear window of 0.38 eV.", "Between 0.5 and 5 eV, a small sphere of it in water absorbs with its most prominent peak at 0.92 eV, where its cross-section for each volume is 60 μm² per μm³ and ε is −3.4 + 1.6i for the polarisation that absorbs most. The sphere's plasmon needs ε₁ near −3.5 and a small ε₂.", "From 6.28 eV to 6.45 eV, ε₁ is negative for one polarisation and positive for another. But to count as hyperbolic it has to be larger in size than ε₂ in both, and no such range is 0.05 eV wide. Within that stretch it comes nearest at 6.33 eV, where ε is −0.65 + 9.4i at 20° from c and 0.59 + 9.2i along b."]}, "run_times": {"this_property": ["r²SCAN+rVV10 single point with independent-particle optics (8 atoms, 250 k-points, 111 empty bands, k·p interpolation between the k-points): 13 min on 16 vCPUs (AMD EPYC)."]}}